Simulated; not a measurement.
{"formula": "Mg6ZnBi", "space_group": "Amm2", "property": "Bader charges", "method": {"name": "r²SCAN, with Bader's analysis of the density", "program": "our DFT code", "known_error": "In our tests on over 100 crystals, our DFT code's and VASP's mean charges of an element differed by 0.01 e in the median, and by about 0.3 e at most, in perchlorates, where our DFT code's match a calculation with all the electrons."}, "notes": ["Sites are numbered by element in the order of the structure's list, and are given only where an element's atoms differ by 0.05 e or more.", "A Bader charge is not an oxidation state: in a salt it's usually smaller, and in an alloy it also counts how the atoms share the space.", "Our own script averages the atoms' charges, and gives any maximum of the density on a bond between two like atoms of a non-metal or metalloid to those atoms.", "Electrons between the atoms, as in an electride, count as an atom's unless the density has a maximum there.", "The values leave out spin–orbit coupling."], "caution": "The crystal's structure or ground state is in some doubt; see the notes after the results.", "structure": {"cell": {"a": 5.169, "b": 6.206, "c": 11.138}, "sites": [["Mg", "2a", 0, 0, 0], ["Mg", "2b", 0.5, 0, 0.1668], ["Mg", "4d", 0, 0.2466, 0.2494], ["Mg", "4e", 0.5, 0.2439, 0.4226], ["Zn", "2a", 0, 0, 0.4655], ["Bi", "2b", 0.5, 0, 0.6707]], "relaxed_in": "r²SCAN", "starting_structure": "a calculated one from the Alexandria database"}, "values": {"mean_charges_e": {"Mg": 1.13, "Zn": -2.22, "Bi": -2.36}, "charges_of_unlike_sites_e": {"Mg1": 1.04, "Mg2": 1.05, "Mg3": 1.22, "Mg4": 1.13}, "mean_basin_volumes_Å3": {"Mg": 11.1, "Zn": 40.5, "Bi": 49.8}, "electrons_outside_the_atoms_per_formula_unit": 2.21}, "ground_state": {"method": "r²SCAN", "program": "our DFT code", "energy_above_hull_meV_per_atom": 119, "magnetic_order": "none"}, "notes_on_the_results": {"notes": ["The density has maxima away from the nuclei, whose 2.21 electrons per formula unit belong to no atom.", "The basins leave out 12% of the cell, where the density is under 0.001 electrons per bohr³ or belongs to no atom.", "The remaining notes are on the crystal's structure and ground state.", "Learned potentials relaxed some other structures of this formula and put them higher, and DFT didn't calculate them, so one may still be lower."]}, "run_times": {"this_property": ["Our DFT code, r²SCAN single point with Bader charges (8 atoms, 504 k-points): 31 s on 4 vCPUs (AMD EPYC)."]}}